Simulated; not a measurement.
{"series": "P in place of Ni at the interfaces of NiAl (CsCl type)", "what_changes": "the other material or the faces that meet", "about": "These values are gathered from the members' own records, and the series may have further members that aren't given here. A pair of members is compared in the methods that have both. The methods disagree on it if two put it in opposite orders, each by more than any stated margin, and it's otherwise too close to tell if one is within that margin. Signs are counted likewise. A percentage is null where the mean size is within the margin. Agreement between methods doesn't show that they're right.", "quantities": [{"quantity": "segregation energy, in eV: the guest's lowest form at the interface less its lowest in the bulk, so negative where it's bound", "methods_and_checks": [{"for": ["coincidence interface of NiAl(110) with two sheets of graphene"], "about": "r²SCAN+rVV10 relaxations, from a learned potential's search, with the other methods as single points on those structures, scaled to their own lattices. They're at 0 K, with one guest in a small periodic cell. A guest is kept to its named sort of site, in the bulk too, though it may prefer another. In our tests on 6 cases at interfaces, twice the area moved the lowest segregation energy by 0.04 eV on average (8% of the mean size, and at most 0.11 eV), and the change in the work of separation by 0.07 eV on average (8% of the mean size, and at most 0.18 eV). Harder searches on other potentials found a form over 0.05 eV lower, in the bulk or at the interface, in none of 20 random cases, and on the faces in 4 of 20. None of those tests had a compound wire or SiO2. Too few measurements could be compared to pass or fail our segregation energies at interfaces. Against the only one, a loosely measured enthalpy at Al's interface with Al₂O₃, r²SCAN bound the guest too weakly, by 57% of the measured size."}, {"for": ["coincidence interface of NiAl(110) with Si-terminated 3C-SiC(111)", "coincidence interface of NiAl(110) with Ru(0001)", "coincidence interface of NiAl(110) with bcc Ta(110)", "coincidence interface of NiAl(110) with N-terminated wurtzite AlN(000-1)", "coincidence interface of NiAl(110) with Ta-terminated WC-type TaN(0001)", "coincidence interface of NiAl(110) with O-terminated α-quartz SiO2(0001)"], "about": "r²SCAN relaxations, from a learned potential's search, with the other methods as single points on those structures, scaled to their own lattices. They're at 0 K, with one guest in a small periodic cell. A guest is kept to its named sort of site, in the bulk too, though it may prefer another. In our tests on 6 cases at interfaces, twice the area moved the lowest segregation energy by 0.04 eV on average (8% of the mean size, and at most 0.11 eV), and the change in the work of separation by 0.07 eV on average (8% of the mean size, and at most 0.18 eV). Harder searches on other potentials found a form over 0.05 eV lower, in the bulk or at the interface, in none of 20 random cases, and on the faces in 4 of 20. None of those tests had a compound wire or SiO2. Too few measurements could be compared to pass or fail our segregation energies at interfaces. Against the only one, a loosely measured enthalpy at Al's interface with Al₂O₃, r²SCAN bound the guest too weakly, by 57% of the measured size."}], "members": [{"member": "coincidence interface of NiAl(110) with two sheets of graphene", "r²SCAN+rVV10": -1.91, "rev-vdW-DF2": -1.72, "RPBE+D4": -1.5}, {"member": "coincidence interface of NiAl(110) with Si-terminated 3C-SiC(111)", "r²SCAN": -1.48, "PBEsol": -1.23, "RPBE": -1.34}, {"member": "coincidence interface of NiAl(110) with Ru(0001)", "r²SCAN": -2.21, "PBEsol": -2.11, "RPBE": -2.03}, {"member": "coincidence interface of NiAl(110) with bcc Ta(110)", "r²SCAN": -2.33, "PBEsol": -2.18, "RPBE": -2.09}, {"member": "coincidence interface of NiAl(110) with N-terminated wurtzite AlN(000-1)", "note": "The clean interface already has Ni on a site of the crystal's Al (2.8 Å from the plane). Sites here are named by their atoms in the clean cell. So a guest or vacancy in such an atom's place is really on the other sublattice, and its binding includes that antisite's removal, while the other element in its place restores the crystal's order.", "r²SCAN": -2.29, "PBEsol": -2.04, "RPBE": -1.94}, {"member": "coincidence interface of NiAl(110) with Ta-terminated WC-type TaN(0001)", "r²SCAN": -2.04, "PBEsol": -1.91, "RPBE": -1.87}, {"member": "coincidence interface of NiAl(110) with O-terminated α-quartz SiO2(0001)", "note": "The clean interface already has Ni on sites of the crystal's Al (1.3 to 1.6 Å from the plane). Sites here are named by their atoms in the clean cell. So a guest or vacancy in such an atom's place is really on the other sublattice, and its binding includes that antisite's removal, while the other element in its place restores the crystal's order.", "r²SCAN": -3.87, "PBEsol": -3.48, "RPBE": -3.34}], "agreement": {"margin": 0.05, "all methods": {"on_each_member's_sign": {"agree": 7, "disagree": 0}, "on_each_pair's_order": {"agree": 13, "disagree": 1, "too_close_to_tell": 1}}, "PBEsol against r²SCAN": {"on_each_member's_sign": {"agree": 6, "disagree": 0}, "on_each_pair's_order": {"agree": 13, "disagree": 1, "too_close_to_tell": 1}, "mean_difference": 0.212, "mean_absolute_difference_as_percent_of_the_mean_size": 8.9, "mean_absolute_difference_in_changes_between_members_as_percent_of_their_mean_size": 14.8}, "RPBE against r²SCAN": {"on_each_member's_sign": {"agree": 6, "disagree": 0}, "on_each_pair's_order": {"agree": 13, "disagree": 1, "too_close_to_tell": 1}, "mean_difference": 0.268, "mean_absolute_difference_as_percent_of_the_mean_size": 11.3, "mean_absolute_difference_in_changes_between_members_as_percent_of_their_mean_size": 19.8}}}, {"quantity": "change in the ideal work of separation, in eV for each guest, when the interface is parted into two free faces, with the guest on the face of the wire", "methods_and_checks": [{"for": ["coincidence interface of NiAl(110) with two sheets of graphene"], "about": "r²SCAN+rVV10 relaxations, from a learned potential's search, with the other methods as single points on those structures, scaled to their own lattices. They're at 0 K, with one guest in a small periodic cell. A guest is kept to its named sort of site, in the bulk too, though it may prefer another. In our tests on 6 cases at interfaces, twice the area moved the lowest segregation energy by 0.04 eV on average (8% of the mean size, and at most 0.11 eV), and the change in the work of separation by 0.07 eV on average (8% of the mean size, and at most 0.18 eV). Harder searches on other potentials found a form over 0.05 eV lower, in the bulk or at the interface, in none of 20 random cases, and on the faces in 4 of 20. None of those tests had a compound wire or SiO2. This sort missed its lab check, of the sign of a guest's effect on adhesion. With the guest in the lowest form that counted on either face, r²SCAN (in some cases r²SCAN+rVV10) had the right sign in 12 of 13 cases where it lowers a measured adhesion, and in 6 of 11 where it raises one (3 of 11 before we found values on oxides' faces unsound, and stopped counting them). With the guest kept on the wire's face those were 9 of 13 and 9 of 11. Most of the measurements are loose, and a bare face can be far more reactive than a real one."}, {"for": ["coincidence interface of NiAl(110) with Si-terminated 3C-SiC(111)", "coincidence interface of NiAl(110) with Ru(0001)", "coincidence interface of NiAl(110) with N-terminated wurtzite AlN(000-1)", "coincidence interface of NiAl(110) with Ta-terminated WC-type TaN(0001)", "coincidence interface of NiAl(110) with O-terminated α-quartz SiO2(0001)"], "about": "r²SCAN relaxations, from a learned potential's search, with the other methods as single points on those structures, scaled to their own lattices. They're at 0 K, with one guest in a small periodic cell. A guest is kept to its named sort of site, in the bulk too, though it may prefer another. In our tests on 6 cases at interfaces, twice the area moved the lowest segregation energy by 0.04 eV on average (8% of the mean size, and at most 0.11 eV), and the change in the work of separation by 0.07 eV on average (8% of the mean size, and at most 0.18 eV). Harder searches on other potentials found a form over 0.05 eV lower, in the bulk or at the interface, in none of 20 random cases, and on the faces in 4 of 20. None of those tests had a compound wire or SiO2. This sort missed its lab check, of the sign of a guest's effect on adhesion. With the guest in the lowest form that counted on either face, r²SCAN (in some cases r²SCAN+rVV10) had the right sign in 12 of 13 cases where it lowers a measured adhesion, and in 6 of 11 where it raises one (3 of 11 before we found values on oxides' faces unsound, and stopped counting them). With the guest kept on the wire's face those were 9 of 13 and 9 of 11. Most of the measurements are loose, and a bare face can be far more reactive than a real one."}], "members": [{"member": "coincidence interface of NiAl(110) with two sheets of graphene", "r²SCAN+rVV10": -0.06, "rev-vdW-DF2": -0.03, "RPBE+D4": 0.07}, {"member": "coincidence interface of NiAl(110) with Si-terminated 3C-SiC(111)", "note": "In r²SCAN, PBEsol and RPBE, on the faces, the cell without the guest is magnetic, and the guest can change its moments. ", "r²SCAN": -0.54, "PBEsol": -0.48, "RPBE": -0.39}, {"member": "coincidence interface of NiAl(110) with Ru(0001)", "note": "The clean NiAl parts more easily within itself, so this isn't where the joint would break, and its own atoms may also gain by staying on the other face.", "r²SCAN": 0.18, "PBEsol": 0.38, "RPBE": 0.3}, {"member": "coincidence interface of NiAl(110) with N-terminated wurtzite AlN(000-1)", "note": "In r²SCAN, PBEsol and RPBE, on the faces, the cell without the guest is magnetic, and the guest can change its moments. The clean NiAl parts more easily within itself, so this isn't where the joint would break, and its own atoms may also gain by staying on the other face. The clean interface already has Ni on a site of the crystal's Al (2.8 Å from the plane). Sites here are named by their atoms in the clean cell. So a guest or vacancy in such an atom's place is really on the other sublattice, and its binding includes that antisite's removal, while the other element in its place restores the crystal's order.", "r²SCAN": -0.82, "PBEsol": -0.79, "RPBE": -0.75}, {"member": "coincidence interface of NiAl(110) with Ta-terminated WC-type TaN(0001)", "note": "In r²SCAN, on the faces, the cell without the guest is magnetic, which may be an artefact. The clean NiAl parts more easily within itself, so this isn't where the joint would break, and its own atoms may also gain by staying on the other face.", "r²SCAN": 0.08, "PBEsol": 0.23, "RPBE": 0.18}, {"member": "coincidence interface of NiAl(110) with O-terminated α-quartz SiO2(0001)", "note": "Relaxed again without the guest, the host of the form on the NiAl ends in another form, 0.59 eV below the clean parted cell in r²SCAN. The guest's energies there count from that host. If it takes that form only once the guest has gone, they're too high by as much. In r²SCAN, PBEsol and RPBE, on the faces, the cell without the guest is magnetic, and the guest can change its moments. The clean NiAl parts more easily within itself, so this isn't where the joint would break, and its own atoms may also gain by staying on the other face. So its faces are metastable, and the value of a guest that disturbs them is unsure by up to about 1.0 eV. The bare oxygen-rich face is far more reactive than a real one, and the lowest way of pairing its oxygens wasn't searched for. The clean interface already has Ni on sites of the crystal's Al (1.3 to 1.6 Å from the plane). Sites here are named by their atoms in the clean cell. So a guest or vacancy in such an atom's place is really on the other sublattice, and its binding includes that antisite's removal, while the other element in its place restores the crystal's order."}]}, {"quantity": "change in the ideal work of separation, in eV for each guest, when the interface is parted into two free faces, with the guest on the face of the other material", "methods_and_checks": ["r²SCAN relaxations, from a learned potential's search, with the other methods as single points on those structures, scaled to their own lattices. They're at 0 K, with one guest in a small periodic cell. A guest is kept to its named sort of site, in the bulk too, though it may prefer another. In our tests on 6 cases at interfaces, twice the area moved the lowest segregation energy by 0.04 eV on average (8% of the mean size, and at most 0.11 eV), and the change in the work of separation by 0.07 eV on average (8% of the mean size, and at most 0.18 eV). Harder searches on other potentials found a form over 0.05 eV lower, in the bulk or at the interface, in none of 20 random cases, and on the faces in 4 of 20. None of those tests had a compound wire or SiO2. This sort missed its lab check, of the sign of a guest's effect on adhesion. With the guest in the lowest form that counted on either face, r²SCAN (in some cases r²SCAN+rVV10) had the right sign in 12 of 13 cases where it lowers a measured adhesion, and in 6 of 11 where it raises one (3 of 11 before we found values on oxides' faces unsound, and stopped counting them). With the guest kept on the wire's face those were 9 of 13 and 9 of 11. Most of the measurements are loose, and a bare face can be far more reactive than a real one."], "members": [{"member": "coincidence interface of NiAl(110) with Si-terminated 3C-SiC(111)", "note": "In r²SCAN, PBEsol and RPBE, on the faces, the cell without the guest is magnetic, and the guest can change its moments. ", "r²SCAN": -1.75, "PBEsol": -1.95, "RPBE": -1.75}, {"member": "coincidence interface of NiAl(110) with Ru(0001)", "note": "The clean NiAl parts more easily within itself, so this isn't where the joint would break, and its own atoms may also gain by staying on the other face.", "r²SCAN": -1.02, "PBEsol": -0.78, "RPBE": -0.84}, {"member": "coincidence interface of NiAl(110) with Ta-terminated WC-type TaN(0001)", "note": "In r²SCAN, on the faces, the cell without the guest is magnetic, which may be an artefact. The clean NiAl parts more easily within itself, so this isn't where the joint would break, and its own atoms may also gain by staying on the other face.", "r²SCAN": -1.79, "PBEsol": -1.43, "RPBE": -1.61}], "agreement": {"margin": 0.05, "all methods": {"on_each_member's_sign": {"agree": 3, "disagree": 0}, "on_each_pair's_order": {"agree": 2, "disagree": 0, "too_close_to_tell": 1}}, "PBEsol against r²SCAN": {"on_each_member's_sign": {"agree": 3, "disagree": 0}, "on_each_pair's_order": {"agree": 2, "disagree": 0, "too_close_to_tell": 1}, "mean_difference": 0.133, "mean_absolute_difference_as_percent_of_the_mean_size": 17.5, "mean_absolute_difference_in_changes_between_members_as_percent_of_their_mean_size": 72.7}, "RPBE against r²SCAN": {"on_each_member's_sign": {"agree": 3, "disagree": 0}, "on_each_pair's_order": {"agree": 2, "disagree": 0, "too_close_to_tell": 1}, "mean_difference": 0.12, "mean_absolute_difference_as_percent_of_the_mean_size": 7.9, "mean_absolute_difference_in_changes_between_members_as_percent_of_their_mean_size": 23.4}}}]}